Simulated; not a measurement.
{"formula": "CaHf(AsO4)2", "space_group": "I-4m2", "property": "elastic stiffness", "method": {"name": "r²SCAN, from the stresses under strains of about 1% with the atoms relaxed, at 0 K", "program": "dft", "known_error": "In our tests of r²SCAN on semiconductors and insulators without moments, the bulk modulus was typically 6% from the measured one (167 crystals), and the shear modulus 4%, mostly too high (57)."}, "notes": ["The constants are the independent ones, in Voigt's notation, with x along a and y in the plane of a and b.", "The first three moduli are a polycrystal's, as Hill's means of Reuss's and Voigt's bounds, and they give the sound speeds and the Debye temperature. The hydrostatic bulk modulus is a single crystal's, in the limit of zero pressure. The minimum conductivity is Cahill's estimate of what vibrations alone would carry in the same solid fully disordered, at high temperature, and isn't the crystal's.", "An elastically stable crystal can still have unstable vibrations.", "The values leave out spin–orbit coupling.", "The remaining notes are on the crystal's structure and ground state.", "The gap in r²SCAN is typically 20 to 30% too narrow, by our tests."], "values": {"bulk_modulus_GPa": 153, "shear_modulus_GPa": 69.4, "young_modulus_GPa": 181, "poisson_ratio": 0.3, "elastically_stable": true, "elastic_constants_GPa": {"C11": 271, "C12": 46.8, "C13": 101, "C33": 379, "C44": 72.7, "C66": 26.3}, "density_g_per_cm3": 5.61, "hydrostatic_bulk_modulus_GPa": 149, "bulk_modulus_bounds_GPa": [149, 158], "shear_modulus_bounds_GPa": [59.6, 79.1], "universal_anisotropy_index": 1.7, "bulk_over_shear_modulus": 2.21, "young_moduli_along_x_y_z_GPa": [242, 242, 315], "linear_compressibilities_along_x_y_z_per_TPa": [2.78, 2.78, 1.16], "longitudinal_sound_speed_km_per_s": 6.62, "transverse_sound_speed_km_per_s": 3.52, "mean_sound_speed_km_per_s": 3.93, "debye_temperature_K": 508, "minimum_lattice_thermal_conductivity_W_per_m_K": 1.4}, "structure": {"cell": {"a": 6.919, "c": 6.136}, "sites": [["Ca", "2a", 0, 0, 0], ["Hf", "2c", 0, 0.5, 0.25], ["As", "2b", 0, 0, 0.5], ["As", "2d", 0, 0.5, 0.75], ["O", "8i", 0.1926, 0, 0.6694], ["O", "8i", 0.3236, 0, 0.0608]], "relaxed_in": "r²SCAN", "starting_structure": "a calculated one from the Alexandria database"}, "ground_state": {"method": "r²SCAN", "program": "dft", "energy_above_hull_meV_per_atom": 19, "magnetic_order": "none"}, "run_times": {"this_property": ["r²SCAN relaxation in a fixed cell for the elastic constants, 2 runs (12 atoms, 5×5×5 k-mesh, 6 steps): 28 to 34 s each on 16 vCPUs (Intel Xeon).", "r²SCAN relaxation in a fixed cell for the elastic constants, 2 runs (12 atoms, 5×5×5 k-mesh, 4 steps): 32 to 39 s each on 4 vCPUs (Intel Xeon).", "Together these used 21 vCPU-minutes."]}}